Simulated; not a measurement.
{"material": "amorphous Sb₂₃Ge₉In₅Se₆₃", "family": "infrared chalcogenide glasses", "design": {"base": "Se", "second": "In", "second_percent": 5, "third": "Sb", "third_percent": 23, "fourth": "Ge", "fourth_percent": 9}, "nominal_atomic_percent": {"Ge": 9.0, "In": 5.0, "Sb": 23.0, "Se": 63.0}, "method": "One cell of this glass, which learned potentials quenched from the melt and DFT then relaxed. One cell's values scatter about the glass's. The melts were cooled under a load, which was chosen to bring six trial glasses near their measured densities. So fast a quench leaves more disorder than a real glass has, and the composition may really crystallise or unmix. The cells were relaxed in r²SCAN+rVV10 at one k-point, without spin, first by VASP and then more tightly by our DFT code, which moved this cell's atoms by up to 0.17 Å. The density, the neighbours, the spectrum and HSE06's levels are our DFT code's, of the cells as it left them. The moduli, the formation energy and any dielectric constant are VASP's, of the cells as VASP had left them. A cell counts as relaxed if no force is over 0.15 eV/Å. A learned potential proposes how the ions follow a strain or a field, and directions in which it slides are pinned. That can leave one cell's modulus a fifth too high. The moduli are Voigt's averages, an upper bound. Neighbours are counted within 0.4 Å of the sum of their covalent radii but not across four-membered rings, and their means are over the atoms. The mean bond length averages each kind of bond's median. The formation energy is from the elements' crystals and molecules, whose runs had their own cutoff and k-meshes, with no correction. The electrons' responses are plain r²SCAN's. The spectrum is our DFT code's, of independent electrons on a 2×2×2 mesh, with the empty bands raised by HSE06's shift. Tauc's line is fitted where α is 100,000 to 400,000 per cm. The index is at 1550 nm, from that spectrum alone. The index leaves out the defects' absorption, below the Tauc gap or under 0.25 eV in r²SCAN. From that cut up to the foot of the range of Tauc's fit, or to 0.2 eV above the cut if that is higher, ε₂ is capped by a curve of Tauc's form, (1 − cut/E)², which is scaled to meet the spectrum there, so that ε₂ falls to zero with no step. That shape is a choice. The cut, and the share of ε₂ that the cap keeps, are the whole glass's. A nearly gapless cell's index can be a fifth from the others'.", "check_against_measurements": {"summary": "Against measurements on chalcogenide films and glasses, this method's mean error, and its root-mean-square error in a change, were: density 3% low and 4% (32 cases, and 1 with no value); Young's modulus 14% low and 20% (32 cases); index 7% high and 11% (18 cases); dielectric constant κ 4% high and 24% (8 cases, and 2 with no value); Tauc gap 22% low and 29% (27 cases). Over amorphous materials of all sorts, they were 1% high and 2% for 50 bond lengths, and 1% high and 13% for 53 coordination numbers. Between like materials the Tauc gap did no better than predicting no change. There were too few cases to judge dielectric constant κ. No formation energy or thermal conductivity was compared. The check didn't have the cap on the spectrum, or our DFT code's relaxation, spectra and levels, so the errors with those are untested.", "properties": {"density": {"bar": "met", "least_change_taken_as_resolved": "10%"}, "Young's modulus": {"bar": "missed, with an error in a change of 20%, against a bar of 13% and 44% for predicting no change", "least_change_taken_as_resolved": "22%"}, "refractive index": {"bar": "missed, with an error in a change of 11%, against a bar of 3.5% and 22% for predicting no change", "least_change_taken_as_resolved": "13%"}, "mean bond length": {"bar": "missed, with an error in a change of 2.7% among films, against a bar of 2% and 22% for predicting no change", "least_change_taken_as_resolved": "4%"}, "mean coordination number": {"bar": "missed, with an error in a change of 13% (15% among films), against a bar of 10% and 69% for predicting no change", "least_change_taken_as_resolved": "17%"}}, "failed": {"Tauc gap, between like materials": "an error in a change of 29%, against a bar of 9% and 24% for predicting no change"}}, "atoms_in_the_cell": {"Ge": 9, "In": 5, "Sb": 23, "Se": 63}, "density_g_per_cm3": 4.99, "youngs_modulus_gpa": null, "mean_coordination": 2.66, "mean_bond_length_angstrom": 2.56, "formation_energy_ev_per_atom": -0.247, "static_dielectric_constant": 15.891, "refractive_index": 2.882, "tauc_gap_ev": 1.73, "bulk_modulus_gpa": null, "shear_modulus_gpa": null, "electronic_dielectric_constant": 8.71, "hse06_gap_between_levels_at_gamma_ev": 0.967, "failures": [], "structure_from_the_learned_potential": {"cubic_cell_side_angstrom": 14.388, "positions_angstrom": {"Ge": [[2.019, 5.923, 4.078], [13.909, 4.982, 9.803], [1.126, 8.804, 3.279], [7.955, 0.903, 10.491], [5.839, 9.858, 5.913], [8.282, 3.465, 7.897], [6.041, 5.561, 9.71], [13.589, 0.749, 13.711], [10.12, 0.21, 7.706]], "In": [[1.81, 12.594, 11.584], [8.93, 5.454, 0.772], [7.553, 6.954, 6.474], [11.528, 11.305, 7.789], [5.051, 1.241, 12.794]], "Sb": [[4.696, 4.302, 1.828], [12.351, 8.025, 9.574], [9.009, 9.349, 11.385], [1.857, 3.175, 11.71], [1.271, 0.553, 8.031], [7.368, 12.22, 8.625], [2.623, 2.582, 4.964], [12.493, 6.948, 2.453], [0.899, 10.621, 7.684], [5.718, 7.176, 12.814], [8.166, 3.924, 4.015], [7.225, 11.777, 3.247], [12.247, 5.53, 12.697], [9.479, 11.91, 13.918], [10.81, 2.158, 0.709], [2.083, 8.762, 13.449], [5.392, 0.553, 2.46], [14.204, 1.148, 3.693], [5.038, 11.246, 13.434], [2.88, 12.542, 4.95], [4.275, 8.587, 8.892], [9.427, 9.134, 2.208], [11.31, 2.524, 5.345]], "Se": [[2.971, 13.947, 2.795], [11.346, 0.364, 13.142], [3.567, 1.243, 6.997], [1.403, 3.725, 9.186], [2.726, 13.147, 9.192], [7.971, 9.783, 14.055], [3.698, 2.355, 0.394], [11.037, 10.746, 12.159], [6.521, 12.776, 0.972], [7.367, 7.408, 9.127], [3.238, 7.737, 3.113], [5.031, 11.403, 7.519], [6.638, 4.919, 11.926], [9.539, 5.121, 6.816], [3.279, 10.096, 11.493], [10.148, 12.79, 6.222], [8.375, 1.427, 6.64], [5.973, 3.965, 7.942], [3.362, 6.444, 13.589], [11.704, 0.469, 3.745], [10.705, 11.355, 1.768], [10.059, 9.347, 8.761], [10.736, 7.615, 0.481], [6.09, 0.063, 9.299], [6.702, 13.949, 4.523], [14.106, 8.792, 1.382], [13.773, 3.338, 5.014], [1.847, 4.297, 2.417], [13.007, 12.831, 9.339], [14.187, 10.938, 10.076], [10.425, 4.554, 2.828], [8.143, 9.512, 5.819], [12.036, 1.559, 7.687], [7.6, 0.797, 12.816], [4.806, 7.766, 6.374], [1.732, 8.279, 8.248], [12.631, 3.503, 11.134], [0.891, 11.031, 4.053], [6.985, 6.184, 3.984], [2.762, 4.928, 6.09], [9.764, 13.796, 9.943], [10.574, 6.647, 11.057], [13.117, 9.522, 6.809], [3.412, 10.167, 0.796], [0.498, 0.834, 11.677], [7.107, 11.233, 10.982], [9.938, 3.922, 13.312], [7.297, 3.172, 1.605], [0.061, 6.696, 11.354], [0.415, 13.737, 5.728], [4.041, 2.315, 10.702], [11.178, 8.391, 4.101], [8.951, 3.048, 10.111], [5.05, 2.793, 4.101], [0.113, 7.199, 4.777], [14.316, 11.835, 13.28], [3.611, 13.466, 13.379], [0.186, 13.405, 0.605], [3.788, 6.209, 9.807], [4.954, 10.552, 3.803], [12.842, 5.95, 7.97], [13.409, 2.716, 0.682], [6.735, 6.854, 0.8]]}}, "structure_relaxed_by_dft": {"cubic_cell_side_angstrom": 14.416, "positions_angstrom": {"Ge": [[2.093, 5.897, 4.102], [13.798, 5.117, 9.794], [1.259, 8.776, 3.284], [7.87, 0.661, 10.563], [5.825, 9.72, 5.957], [8.227, 3.372, 8.021], [5.992, 5.491, 9.847], [13.48, 0.918, 13.722], [10.034, 0.176, 7.752]], "In": [[1.675, 13.042, 11.675], [8.921, 5.565, 0.814], [7.478, 6.76, 6.612], [11.619, 11.487, 7.708], [5.026, 1.343, 12.759]], "Sb": [[4.552, 4.3, 1.746], [12.704, 8.333, 9.182], [9.583, 9.436, 11.412], [1.859, 3.281, 11.658], [1.298, 0.532, 7.963], [7.413, 12.061, 8.534], [2.616, 2.505, 4.909], [12.589, 6.973, 2.497], [1.099, 10.758, 7.806], [5.722, 7.148, 12.929], [8.124, 3.834, 3.952], [7.314, 11.848, 3.459], [12.161, 5.671, 12.746], [9.531, 11.98, 13.941], [10.733, 2.282, 0.741], [2.19, 8.831, 13.478], [5.355, 0.429, 2.301], [14.231, 1.167, 3.802], [5.035, 11.337, 13.155], [3.016, 12.522, 4.866], [4.386, 8.53, 9.028], [9.549, 9.206, 2.207], [11.303, 2.532, 5.437]], "Se": [[2.962, 13.839, 2.674], [11.252, 0.444, 13.204], [3.598, 1.151, 6.906], [1.2, 3.761, 9.18], [2.668, 13.153, 9.25], [8.263, 9.656, 13.773], [3.61, 2.364, 0.302], [11.401, 10.968, 12.217], [6.811, 12.497, 1.051], [7.281, 7.372, 9.251], [3.37, 7.697, 3.174], [5.039, 11.317, 7.538], [6.571, 4.837, 12.071], [9.541, 5.071, 7.119], [3.241, 10.25, 11.473], [10.098, 12.824, 6.181], [8.261, 1.36, 6.736], [5.936, 3.961, 8.012], [3.324, 6.463, 13.641], [11.705, 0.566, 3.758], [10.796, 11.432, 1.722], [10.275, 9.412, 8.721], [10.844, 7.667, 0.518], [6.014, 14.113, 9.45], [6.432, 14.027, 4.535], [14.248, 8.736, 1.386], [13.818, 3.274, 5.263], [1.786, 4.325, 2.409], [13.068, 13.01, 9.243], [14.203, 11.114, 10.074], [10.381, 4.651, 2.854], [8.121, 9.338, 5.978], [11.973, 1.485, 7.768], [7.51, 0.635, 12.899], [4.716, 7.697, 6.491], [1.749, 8.408, 8.496], [12.141, 3.848, 10.924], [0.996, 11.001, 4.001], [6.936, 6.081, 4.11], [2.898, 4.821, 6.042], [9.728, 13.672, 9.964], [10.423, 6.895, 11.131], [13.255, 9.659, 6.815], [3.898, 9.991, 0.642], [0.277, 1.062, 11.623], [7.36, 10.797, 10.822], [9.849, 4.0, 13.379], [7.277, 3.192, 1.563], [0.002, 6.678, 11.451], [0.459, 13.695, 5.714], [3.939, 2.249, 10.609], [11.254, 8.499, 4.086], [8.757, 2.849, 10.254], [4.995, 2.67, 3.892], [0.234, 7.214, 4.816], [14.405, 12.019, 13.402], [3.632, 13.546, 13.406], [0.163, 13.694, 0.617], [3.745, 6.155, 9.89], [5.064, 10.494, 3.818], [12.954, 6.106, 7.837], [13.308, 2.915, 0.591], [6.736, 6.949, 0.899]]}}, "structure_as_vasp_had_left_it": {"cubic_cell_side_angstrom": 14.409, "positions_angstrom": {"Ge": [[2.073, 5.91, 4.102], [13.825, 5.1, 9.817], [1.211, 8.788, 3.279], [7.897, 0.697, 10.554], [5.857, 9.734, 5.925], [8.249, 3.398, 8.005], [6.014, 5.528, 9.834], [13.512, 0.869, 13.722], [10.056, 0.189, 7.743]], "In": [[1.713, 12.908, 11.652], [8.898, 5.54, 0.807], [7.492, 6.777, 6.595], [11.597, 11.466, 7.736], [5.04, 1.321, 12.754]], "Sb": [[4.542, 4.311, 1.729], [12.597, 8.283, 9.302], [9.534, 9.443, 11.409], [1.864, 3.246, 11.668], [1.303, 0.532, 7.981], [7.424, 12.08, 8.542], [2.601, 2.508, 4.888], [12.56, 6.944, 2.479], [1.047, 10.718, 7.777], [5.683, 7.162, 12.912], [8.123, 3.831, 3.947], [7.325, 11.852, 3.447], [12.179, 5.65, 12.776], [9.52, 11.983, 13.941], [10.749, 2.251, 0.75], [2.133, 8.82, 13.476], [5.355, 0.443, 2.31], [14.202, 1.172, 3.747], [5.036, 11.293, 13.198], [2.92, 12.54, 4.9], [4.379, 8.56, 9.002], [9.516, 9.196, 2.213], [11.275, 2.534, 5.406]], "Se": [[2.945, 13.87, 2.708], [11.277, 0.404, 13.206], [3.592, 1.145, 6.885], [1.233, 3.755, 9.18], [2.695, 13.127, 9.209], [8.237, 9.649, 13.779], [3.602, 2.354, 0.303], [11.374, 10.954, 12.212], [6.797, 12.516, 1.038], [7.307, 7.412, 9.247], [3.336, 7.729, 3.188], [5.069, 11.331, 7.51], [6.584, 4.865, 12.059], [9.565, 5.086, 7.078], [3.233, 10.232, 11.476], [10.1, 12.824, 6.177], [8.275, 1.376, 6.733], [5.959, 4.007, 7.984], [3.293, 6.454, 13.648], [11.679, 0.548, 3.731], [10.789, 11.416, 1.727], [10.197, 9.398, 8.73], [10.805, 7.655, 0.511], [6.03, 14.148, 9.44], [6.484, 14.053, 4.522], [14.206, 8.736, 1.368], [13.783, 3.297, 5.182], [1.785, 4.342, 2.394], [13.068, 12.982, 9.282], [14.214, 11.082, 10.089], [10.399, 4.616, 2.843], [8.157, 9.345, 5.919], [11.997, 1.5, 7.734], [7.551, 0.658, 12.893], [4.759, 7.698, 6.473], [1.76, 8.379, 8.447], [12.219, 3.795, 10.981], [0.925, 11.024, 3.953], [6.976, 6.101, 4.069], [2.869, 4.824, 6.044], [9.753, 13.693, 9.963], [10.454, 6.89, 11.144], [13.199, 9.598, 6.861], [3.795, 10.01, 0.678], [0.333, 0.998, 11.634], [7.327, 10.846, 10.848], [9.884, 3.982, 13.366], [7.285, 3.188, 1.549], [0.014, 6.702, 11.45], [0.426, 13.71, 5.715], [3.962, 2.261, 10.6], [11.23, 8.468, 4.079], [8.783, 2.89, 10.241], [4.995, 2.695, 3.895], [0.188, 7.206, 4.802], [14.394, 11.962, 13.412], [3.647, 13.515, 13.405], [0.183, 13.63, 0.635], [3.762, 6.182, 9.895], [5.075, 10.506, 3.8], [12.922, 6.101, 7.894], [13.333, 2.87, 0.606], [6.707, 6.953, 0.887]]}}, "notes_on_the_results": {"why_null": "Values of youngs_modulus_gpa, bulk_modulus_gpa and shear_modulus_gpa that aren't known to be sound are left out."}, "run_times": ["melt and quench on a learned NEP in LAMMPS, and an anneal on PET-MAD-S 1.6, 6 runs (100 atoms): 1,105 to 1,204 s each on 4 vCPUs (AMD EPYC).", "r²SCAN+rVV10 relaxation in our DFT code, 6 runs (100 atoms): 115 to 187 s each on 8 vCPUs (AMD EPYC).", "r²SCAN optical spectrum and HSE06 levels in our DFT code, 6 runs (100 atoms): 128 to 225 s each on 16 vCPUs (AMD EPYC, Intel Xeon)."]}